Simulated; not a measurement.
{"series": "Core levels after a step on amorphous InGaZnO₄ with 6.9 OH per nm²: first a precursor of Al binds at O–H and loses Me as CH₄; and in this step the grafted group loses Me as CH₄ to another O–H", "what_changes": "the rest of the precursor", "about": "These values are gathered from the members' own records, and the series may have further members that aren't given here. A pair of members is compared in the methods that have both. The methods disagree on it if two put it in opposite orders, each by more than any stated margin, and it's otherwise too close to tell if one is within that margin. Signs are counted likewise. A percentage is null where the mean size is within the margin. Agreement between methods doesn't show that they're right.", "quantities": [{"quantity": "Al 2p3/2 binding energy from the clean face's vacuum level, in eV", "methods_and_checks": ["Plane-wave PAW DFT in VASP 6.6.1, as the difference of total energies with and without a core hole, corrected on a surface for the hole's periodic images. Each functional takes the same structure, which r²SCAN+rVV10 in our DFT code relaxed, mostly from a learned potential's proposal. Each element's binding energies are tied to one measured line, so the functionals' agreement on their size shows little, and it's their changes between members that test them. The runs have a frozen core, and on our test molecules r²SCAN's 2p shifts of Al, Si, P and S were on average 6 to 7% larger than all-electron PySCF's, by up to 0.6 eV, and some metals' were off by as large a share or more. A small shift whose initial- and final-state parts nearly cancel can be off by a larger one. A member with unlike atoms of an element gives the sort that its note names. Unless the quantity names an element, that atom can be of another element from one member to the next, as the one that binds comes first. Outside metals each face has its own zero, its vacuum level, so a change of binding energy between faces includes that of their potentials, and spectra wouldn't show it as it stands. Members can differ in their site and coverage, and their own records have the known errors."], "members": [{"member": "AlMe₂(OiPr) monomer", "note": "2p3/2 of Al in C3H7AlO, bonded to O, and to 3 O of the surface; its own record has a doubt; its sort is unchecked against measurements", "r²SCAN": 78.99, "HSE06": 78.98, "PBEsol": 78.79}, {"member": "AlMe₂Cl monomer", "note": "2p3/2 of Al in AlCl, bonded to Cl, and to 3 O of the surface; its sort is unchecked against measurements", "r²SCAN": 78.4, "HSE06": 78.34, "PBEsol": 78.24}, {"member": "AlMe₃ monomer", "note": "2p3/2 of Al in CH3Al, bonded to C, and to 3 O of the surface; its sort is unchecked against measurements", "r²SCAN": 78.18, "HSE06": 78.15, "PBEsol": 78.04}], "agreement": {"margin": 0.1, "all methods": {"on_each_member's_sign": {"agree": 3, "disagree": 0}, "on_each_pair's_order": {"agree": 3, "disagree": 0}}, "HSE06 against r²SCAN": {"on_each_member's_sign": {"agree": 3, "disagree": 0}, "on_each_pair's_order": {"agree": 3, "disagree": 0}, "mean_difference": -0.0333, "mean_absolute_difference_as_percent_of_the_mean_size": 0.0, "mean_absolute_difference_in_changes_between_members_as_percent_of_their_mean_size": 6.2}, "PBEsol against r²SCAN": {"on_each_member's_sign": {"agree": 3, "disagree": 0}, "on_each_pair's_order": {"agree": 3, "disagree": 0}, "mean_difference": -0.167, "mean_absolute_difference_as_percent_of_the_mean_size": 0.2, "mean_absolute_difference_in_changes_between_members_as_percent_of_their_mean_size": 7.4}}}, {"quantity": "C 1s binding energy from the clean face's vacuum level, in eV", "methods_and_checks": ["Plane-wave PAW DFT in VASP 6.6.1, as the difference of total energies with and without a core hole, corrected on a surface for the hole's periodic images. Each functional takes the same structure, which r²SCAN+rVV10 in our DFT code relaxed, mostly from a learned potential's proposal. Each element's binding energies are tied to one measured line, so the functionals' agreement on their size shows little, and it's their changes between members that test them. The runs have a frozen core, and on our test molecules r²SCAN's 2p shifts of Al, Si, P and S were on average 6 to 7% larger than all-electron PySCF's, by up to 0.6 eV, and some metals' were off by as large a share or more. A small shift whose initial- and final-state parts nearly cancel can be off by a larger one. A member with unlike atoms of an element gives the sort that its note names. Unless the quantity names an element, that atom can be of another element from one member to the next, as the one that binds comes first. Outside metals each face has its own zero, its vacuum level, so a change of binding energy between faces includes that of their potentials, and spectra wouldn't show it as it stands. Members can differ in their site and coverage, and their own records have the known errors."], "members": [{"member": "AlMe₂(OiPr) monomer", "note": "1s of C in C3H7AlO, bonded to H, O and 2 C; its own record has a doubt; its sort is unchecked against measurements", "r²SCAN": 291.43, "HSE06": 291.52, "PBEsol": 291.4}, {"member": "AlMe₃ monomer", "note": "1s of C in CH3Al, bonded to 3 H and Al; its sort is unchecked against measurements", "r²SCAN": 287.87, "HSE06": 287.92, "PBEsol": 287.97}], "agreement": {"margin": 0.1, "all methods": {"on_each_member's_sign": {"agree": 2, "disagree": 0}, "on_each_pair's_order": {"agree": 1, "disagree": 0}}, "HSE06 against r²SCAN": {"on_each_member's_sign": {"agree": 2, "disagree": 0}, "on_each_pair's_order": {"agree": 1, "disagree": 0}, "mean_difference": 0.07, "mean_absolute_difference_as_percent_of_the_mean_size": 0.0, "mean_absolute_difference_in_changes_between_members_as_percent_of_their_mean_size": 1.1}, "PBEsol against r²SCAN": {"on_each_member's_sign": {"agree": 2, "disagree": 0}, "on_each_pair's_order": {"agree": 1, "disagree": 0}, "mean_difference": 0.035, "mean_absolute_difference_as_percent_of_the_mean_size": 0.0, "mean_absolute_difference_in_changes_between_members_as_percent_of_their_mean_size": 3.7}}}, {"quantity": "shift from the substrate's own line, of a surface atom that the species has changed, in eV", "methods_and_checks": ["Plane-wave PAW DFT in VASP 6.6.1, as the difference of total energies with and without a core hole, corrected on a surface for the hole's periodic images. Each functional takes the same structure, which r²SCAN+rVV10 in our DFT code relaxed, mostly from a learned potential's proposal. Each element's binding energies are tied to one measured line, so the functionals' agreement on their size shows little, and it's their changes between members that test them. The runs have a frozen core, and on our test molecules r²SCAN's 2p shifts of Al, Si, P and S were on average 6 to 7% larger than all-electron PySCF's, by up to 0.6 eV, and some metals' were off by as large a share or more. A small shift whose initial- and final-state parts nearly cancel can be off by a larger one. A member with unlike atoms of an element gives the sort that its note names. Unless the quantity names an element, that atom can be of another element from one member to the next, as the one that binds comes first. Outside metals each face has its own zero, its vacuum level, so a change of binding energy between faces includes that of their potentials, and spectra wouldn't show it as it stands. Members can differ in their site and coverage, and their own records have the known errors."], "members": [{"member": "AlMe₂(OiPr) monomer", "note": "1s of surface O bonded to Zn and Ga, and to Al of the species; its own record has a doubt; its sort is unchecked against measurements", "r²SCAN": 0.79, "HSE06": 0.76, "PBEsol": 0.78}, {"member": "AlMe₂Cl monomer", "note": "1s of surface O bonded to H and In, and to Al of the species; its sort is unchecked against measurements", "r²SCAN": 2.16, "HSE06": 2.13, "PBEsol": 2.08}, {"member": "AlMe₃ monomer", "note": "1s of surface O bonded to Ga and In, and to Al of the species; its sort is unchecked against measurements", "r²SCAN": 0.83, "HSE06": 0.87, "PBEsol": 0.83}], "agreement": {"margin": 0.1, "all methods": {"on_each_member's_sign": {"agree": 3, "disagree": 0}, "on_each_pair's_order": {"agree": 2, "disagree": 0, "too_close_to_tell": 1}}, "HSE06 against r²SCAN": {"on_each_member's_sign": {"agree": 3, "disagree": 0}, "on_each_pair's_order": {"agree": 2, "disagree": 0, "too_close_to_tell": 1}, "mean_difference": -0.00667, "mean_absolute_difference_as_percent_of_the_mean_size": 2.6, "mean_absolute_difference_in_changes_between_members_as_percent_of_their_mean_size": 5.1}, "PBEsol against r²SCAN": {"on_each_member's_sign": {"agree": 3, "disagree": 0}, "on_each_pair's_order": {"agree": 2, "disagree": 0, "too_close_to_tell": 1}, "mean_difference": -0.03, "mean_absolute_difference_as_percent_of_the_mean_size": 2.4, "mean_absolute_difference_in_changes_between_members_as_percent_of_their_mean_size": 5.8}}}]}